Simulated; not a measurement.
{"formula": "BaAuGa11", "space_group": "C2/m", "property": "electric field gradients and quadrupole couplings", "method": {"name": "r²SCAN", "program": "dft", "known_error": "These runs use's own PAW data, which differ from the ground state's."}, "notes": ["The gradients are for atoms at rest. Vzz is the tensor's principal value of largest size. A coupling is the size of eQVzz/h, for the isotope's tabulated quadrupole moment Q (Stone, IAEA, INDC(NDS)-0833, 2021). A site's number counts its element's sites in the structure's order.", "Spin–orbit coupling is left out, which can move the gradients at and beside Au. In our tests it moved some heavy elements' by next to nothing, and Bi's in Bi₂Se₃ by over half."], "caution": "Some of these results are doubtful; see the notes after them.", "values": {"sites": {"Ba": {"Vzz_1e21_V_per_m2": 4.98, "asymmetry": 0.87, "isotope": "137Ba", "quadrupole_coupling_size_MHz": 28.4, "highest_NQR_line_MHz": 15.9}, "Au": {"Vzz_1e21_V_per_m2": 4.1, "asymmetry": 0.48, "Vzz_axis": "at 68° to its shortest bond (to Ga)", "isotope": "197Au", "quadrupole_coupling_size_MHz": 54.2, "highest_NQR_line_MHz": 28.1}, "Ga1": {"Vzz_1e21_V_per_m2": -3.18, "asymmetry": 0.97, "isotope": "69Ga", "quadrupole_coupling_size_MHz": 13.2, "highest_NQR_line_MHz": 7.55}, "Ga2": {"Vzz_1e21_V_per_m2": -5.35, "asymmetry": 0.97, "isotope": "69Ga", "quadrupole_coupling_size_MHz": 22.1, "highest_NQR_line_MHz": 12.7}, "Ga3": {"Vzz_1e21_V_per_m2": 2.1, "asymmetry": 0.86, "isotope": "69Ga", "quadrupole_coupling_size_MHz": 8.67, "highest_NQR_line_MHz": 4.84}, "Ga4": {"Vzz_1e21_V_per_m2": -4.5, "asymmetry": 0.12, "isotope": "69Ga", "quadrupole_coupling_size_MHz": 18.6, "highest_NQR_line_MHz": 9.32}}}, "structure": {"cell": {"a": 5.292, "b": 12.627, "c": 8.167, "beta": 109.32}, "sites": [["Ba", "2a", 0, 0, 0], ["Au", "2d", 0, 0.5, 0.5], ["Ga", "2c", 0, 0, 0.5], ["Ga", "4e", 0.25, 0.25, 0], ["Ga", "8j", 0.1245, 0.3858, 0.2407], ["Ga", "8j", 0.1799, 0.1789, 0.3655]], "relaxed_in": "r²SCAN", "starting_structure": "a calculated one from the Alexandria database"}, "ground_state": {"method": "r²SCAN", "program": "dft", "energy_above_hull_meV_per_atom": 158, "magnetic_order": "none"}, "notes_on_the_results": {"notes": ["At Au, a coarser mesh of k-points changes the gradient by 15%.", "By Löwdin's projections in the DFT code, Au's d orbitals hold 9.54 electrons, and dxy + dx²−y² − (dxz + dyz)/2 − dz² is −0.05, with z along the axis of Vzz. These counts move charge from anions to cations, so they compare only between sites with like neighbours, and to about 0.03 electron. A positive imbalance makes Vzz more positive, but uneven p orbitals, which aren't counted, often outweigh it.", "The gradient at Au is less sure than the known error says. Those of linear gold(I) were 11 to 38% too small, and those of square-planar gold(III) up to 1.9 mm/s off, most of all where the measured one is near zero.", "At Ba, Ga1, Ga2, Ga3 and Ga4, a coarser mesh of k-points may change the gradient by up to a quarter, or by 0.04 × 10²¹ V/m² where it is small.", "Where the asymmetry is near 1, Vzz's sign and axis say little."]}, "run_times": {"this_property": ["r²SCAN single point with electric field gradients (13 atoms, 768 k-points): 58 s on 16 vCPUs (Intel Xeon).", "r²SCAN single point with electric field gradients on a coarser k-mesh as a check (13 atoms, 360 k-points): 79 s on 4 vCPUs (Intel Xeon).", "r²SCAN single point (13 atoms, 360 k-points): 45 s on 16 vCPUs (Intel Xeon).", "Together these used 33 vCPU-minutes."]}}